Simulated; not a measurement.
{"material": "amorphous Sn₆₄Zr₃₀Zn₆ oxide", "nominal_atomic_percent": {"O": 65.99, "Sn": 21.77, "Zn": 2.04, "Zr": 10.2}, "how_its_cells_were_made": "The learned potential PET-MAD-S 1.6 cooled 6 melts of about 98 atoms (starting temperature 3500 to 4200 K) at 82 to 230 K/ps, with its pressure corrected to DFT's, to 45% of their starting temperature, and then to 300 K in a few ps. VASP, in r²SCAN+rVV10 without spin, then relaxed each glass's atoms and volume at 0 K. Springs kept the hot anions from pairing. So fast a quench leaves more disorder than a real glass has, and the composition may really crystallise or unmix.", "cell": "Number 4 of 6. One cell's values scatter about the glass's.", "atoms_in_the_cell": {"O": 64, "Sn": 21, "Zn": 2, "Zr": 10}, "structure": {"method": "A learned potential's quench, last relaxed in r²SCAN+rVV10 by our DFT code.", "cubic_cell_side_angstrom": 10.813, "positions_angstrom": {"O": [[4.52, 6.19, 6.58], [7.68, 5.8, 2.79], [9.79, 8.04, 6.34], [5.66, 6.95, 1.99], [6.96, 8.11, 7.62], [3.08, 9.79, 3.02], [3.15, 1.31, 7.1], [8.63, 10.26, 1.47], [7.17, 3.68, 4.7], [4.88, 0.11, 8.44], [6.02, 4.59, 0.77], [5.96, 10.47, 5.77], [7.22, 10.74, 9.52], [4.25, 8.46, 8.52], [9.07, 2.61, 9.53], [4.96, 3.2, 6.15], [3.97, 2.77, 10.03], [6.42, 9.49, 3.19], [9.39, 5.25, 8.45], [6.31, 2.92, 9.43], [2.8, 10.5, 9.84], [7.5, 1.82, 1.11], [10.58, 2.38, 6.37], [1.07, 0.31, 8.19], [0.63, 8.53, 3.42], [8.81, 10.57, 7.16], [3.08, 9.67, 5.71], [10.19, 1.45, 0.89], [1.58, 6.82, 5.59], [0.67, 7.12, 1.06], [6.97, 6.18, 9.6], [0.56, 4.49, 0.42], [8.06, 1.2, 4.54], [9.45, 3.2, 2.78], [9.73, 7.73, 8.84], [2.14, 3.9, 3.17], [10.13, 10.42, 9.76], [4.87, 7.96, 4.49], [9.5, 5.57, 5.59], [1.29, 5.98, 9.34], [6.89, 5.09, 7.45], [1.63, 8.61, 8.15], [2.73, 6.74, 2.9], [10.35, 0.33, 3.75], [4.01, 5.86, 9.27], [0.74, 9.75, 1.16], [2.15, 1.47, 1.29], [8.9, 7.44, 0.66], [1.14, 2.5, 9.56], [6.1, 8.67, 0.0], [4.57, 5.24, 4.11], [8.7, 4.9, 0.13], [8.91, 8.09, 3.58], [3.28, 8.22, 0.24], [2.0, 1.32, 4.46], [4.8, 1.14, 3.93], [4.67, 3.1, 2.2], [0.34, 10.16, 6.03], [6.63, 1.63, 7.21], [5.2, 0.48, 0.78], [3.03, 5.13, 0.86], [7.11, 6.56, 5.35], [2.73, 3.7, 7.88], [10.57, 5.71, 3.27]], "Sn": [[8.67, 0.84, 10.37], [5.62, 2.49, 0.51], [8.84, 4.67, 3.93], [2.14, 8.41, 1.84], [2.94, 10.2, 7.7], [5.89, 4.93, 5.67], [9.7, 0.76, 5.67], [1.37, 2.23, 7.52], [6.23, 1.78, 5.25], [6.85, 7.57, 3.66], [10.59, 7.15, 4.73], [9.89, 8.7, 1.88], [7.21, 6.26, 0.78], [3.38, 6.72, 4.93], [4.64, 9.85, 10.29], [2.68, 7.36, 9.33], [1.33, 5.33, 2.08], [7.83, 4.16, 9.14], [4.59, 5.16, 2.09], [4.72, 9.94, 4.3], [5.53, 6.79, 8.3]], "Zn": [[9.86, 3.35, 0.6], [6.67, 9.94, 1.34]], "Zr": [[10.2, 6.26, 10.17], [4.72, 2.32, 8.06], [1.12, 0.63, 10.58], [6.82, 10.29, 7.63], [1.47, 10.31, 4.4], [8.56, 6.7, 7.22], [2.97, 2.14, 2.92], [10.51, 9.42, 7.95], [8.94, 1.26, 2.6], [2.4, 4.14, 9.88]]}}, "density": {"method": "The volume that VASP's r²SCAN+rVV10 gave after the learned potential's quench.", "known_error": "It was 4% from the measured density (root mean square) in 45 oxide glasses and dense films.", "g_per_cm3": 5.99}, "thermal_conductivity": {"method": "Calculated by the harmonic theory of Allen and Feldman, in r²SCAN+rVV10 without spin, by our plane-wave PAW DFT code. That relaxed the cell's atoms again at its volume, to 0.003 eV/Å, and found its force constants by perturbation theory, at 500 eV and Γ. They were interpolated to 4×4×4 wavevectors, with the long-ranged forces of the Born charges. A mode's diffusivity sums its couplings to the others by the heat flux, and we gave that sum's delta function a Gaussian's standard deviation of 1.1 meV, which is four spacings of the lower half of the modes. The modes have Bose–Einstein statistics, and the structure is frozen at every temperature. Anharmonicity, the long free paths of sound waves, any electrons' heat and a film's interfaces are left out.", "known_error": "It usually reads low, and it failed its check on films. For about 55 bulk oxide glasses at room temperature, it gave a median 0.8 of the measured value, and 0.65 to 1.1 for eight in ten. About a quarter of those were measured as diffusivities, which we multiplied by our own heat capacities. For 19 oxide and nitride films the median was 0.8 too, but that range was 0.5 to 1.6, and it predicted the changes between one laboratory's films no better than assuming none. In–Zn and In–Ga–Zn oxides read 0.45 to 0.75, and no oxide of Hf or Zr could be checked. Other temperatures are nearly unchecked, and the cold values can be much lower still, as Si₃N₄'s was at 100 K.", "at_300_k_w_per_m_k": 0.835, "along_x_y_and_z_at_300_k_w_per_m_k": [0.881, 0.791, 0.833], "by_temperature_w_per_m_k": {"100 K": 0.421, "150 K": 0.581, "200 K": 0.696, "250 K": 0.777, "300 K": 0.835, "400 K": 0.906, "500 K": 0.946, "600 K": 0.969}}, "dielectric_response": {"method": "Perturbation theory in r²SCAN+rVV10 by our DFT code, on a shifted 2×2×2 mesh, with the ions' part from the harmonic modes at Γ. One soft mode can dominate that part in a cell.", "known_error": "These weren't themselves checked against measurements. In 356 oxide cells both constants were a median 2% above those of a method in VASP, whose static constant erred by about 25% against measured oxides. That one was 1.6 to 1.8 times too high for five of nine films with much La or Zr, and only 0.4 to 0.6 of the four highest measured constants, those of Nb₂O₅, SrTa₂O₆, LaLuO₃ and a bismuth borate.", "electronic_dielectric_constant": 4.24, "static_dielectric_constant": 14.7, "mean_born_charges_e": {"O": -2.22, "Sn": 4.1, "Zn": 2.17, "Zr": 5.15}}, "notes_on_the_results": {"remarks": ["1 of the 6 melts showed Bragg peaks at first, and ended amorphous only when cooled again, faster."]}, "run_times": ["r²SCAN+rVV10 relaxation, perturbation theory with a field and Allen–Feldman sums in our DFT code (97 atoms): 515 s on 16 vCPUs (AMD EPYC)."]}